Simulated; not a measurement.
{"property": "adsorption energy", "adsorbate": "CoCp(CO)2", "adsorbate_name": "dicarbonyl(cyclopentadienyl)cobalt", "adsorbate_formula": "C7H5CoO2", "surface": "Ir(111), with a quarter layer of O in fcc hollows (2×2)", "series": ["Adsorption of compounds of Co on Ir(111), with a quarter layer of O in fcc hollows (2×2), changing the ligands", "Adsorption of CoCp(CO)2 on metals with adsorbed O, changing the metal, with its usual cover of O"], "definition": "The energy of the slab with one adsorbate, less those of the relaxed clean slab and the free adsorbate, so that a negative one means binding. It has no zero-point, thermal or spin–orbit term.", "method": "Plane-wave PAW DFT, with a dipole correction and Gaussian smearing of 0.2 eV, extrapolated to none. r²SCAN+rVV10 relaxed the slabs at a cutoff of 570 eV with a shifted 2×2 mesh, and their energies are single points with a shifted 3×3 mesh. rev-vdW-DF2 and vdW-DF2 each relaxed the lowest structure and its references again, with no search of its own (so a looser form may be lower in it) and with the slab scaled to its own lattice, at 510 eV (570 for vdW-DF2). The free adsorbate is in a box, at Γ with 0.01 eV of smearing, relaxed from a conformer that the learned potential OrbMol chose. The DFT code's cutoffs are the middle of a smooth edge, and its single points have its search for lower electronic states. The slab's runs have no spin, and that with the adsorbate was tested for a magnetic state.", "slab": "The slab was cut from the bulk crystal, with 4 atomic layers. The lowest 2 are held at the bulk's places. Its cell has 64 Ir and 4 O, and one adsorbate on one side, which is 0.98 per nm².", "search": "The learned potential PET-MAD with D3 and another learned potential proposed poses from 240 starts and 48 further moves. DFT took a few steps in 17 trials, and went on to relax 7. The search was for the whole molecule, and didn't look for its reactions, whose products may lie much lower. A further search with PET-MAD, from 80 more starts, let the molecule's ligands slip on its metal, and DFT's trials include its best whole poses. Starts were put in contact, so a barrier may lie between the gas and a structure here.", "known_errors": "This sort of face wasn't checked against measurements. On others r²SCAN+rVV10 mostly bound small adsorbates too strongly, with mean errors of 23% for atoms, radicals and CO on bare metals, 31% for other molecules there and 41% on bare conducting compounds. Against the RPA on its own structures, on Cu, Ru, Mo and TiN, r²SCAN+rVV10 bound molecules more strongly by 0.42 eV on average (44%, in 38 cases), and atoms and radicals by 0.45 eV (12%, in 17). rev-vdW-DF2 did so by 21% and 13%. In 70 random cases, two searches that were at least as thorough as this one differed by over 0.05 eV in five (by up to 1.2 eV, or about 50%), and in a sixth only one of them found a minimum with the molecule whole. So a lower structure is missed in a few per cent or more. In 25 cases, 1.3 to 2 times the area moved the energy by 0.02 eV on average (1%), and 0.19 at most. On ten metallic faces two more held layers moved CO's and O's energies by 0.06 eV on average (2%), and by 0.13 at most. ", "adsorption_energy_eV": {"r²SCAN+rVV10": -2.57, "rev-vdW-DF2": -2.17, "vdW-DF2": -0.87}, "agreement": "The 3 functionals agree on the sign. They span 1.70 eV, or 66% of r²SCAN+rVV10's value.", "lower_product_from_another_start": {"about": "So in r²SCAN+rVV10 the whole adsorbate is at best metastable. The barrier to this wasn't calculated and may be high, and other products may lie lower.", "binding": "It is split into C6H5CoO (bonded to the surface's Ir) and CO (bonded to the surface's Ir). Within the adsorbate 1 Co–C bond opened.", "energy_from_the_same_zero_eV": {"r²SCAN+rVV10": -3.46, "rev-vdW-DF2": -2.87, "vdW-DF2": -1.76}}, "in_r²SCAN+rVV10": {"geometry": {"about": "A bond here is a distance within 0.4 Å of the sum of two covalent radii, or 0.3 Å with H.", "binding": "2 of its C are each bonded to 1 Ir of the surface; its Co is bonded to 1 Ir of the surface. Within the slab 2 Ir–O bonds opened and 2 Ir–O bonds formed.", "bonds_to_the_surface": {"adsorbate C (which had bonds to 1 Co and 1 O) to surface Ir (which had 1 O among its neighbours)": {"ang": [1.95, 2.01], "bond_index_ICOBI": [0.72, 0.6]}, "adsorbate Co (which had bonds to 7 C) to surface Ir": {"ang": [2.71], "bond_index_ICOBI": [0.21]}}, "height_of_its_lowest_C_over_the_outermost_O_ang": 0.74, "its_most_changed_bonds_free_and_adsorbed_ang": {"Co–C": [[1.714, 1.936], [1.716, 1.89], [2.052, 2.187], [2.091, 2.172]], "C–O": [[1.15, 1.176], [1.15, 1.172]], "C–C": [[1.405, 1.423], [1.437, 1.421], [1.441, 1.427], [1.415, 1.423]]}, "largest_move_in_the_slab_but_for_H_ang": {"O": 2.62}, "shortest_distance_to_its_periodic_images_ang": 5.14}, "parts_of_the_energy_eV": {"straining_the_slab": 0.8, "straining_the_adsorbate": 2.4, "between_its_periodic_images_without_the_slab": -0.02, "joining_the_two_in_those_shapes": -5.75}, "rVV10's_term_within_the_whole_eV": -0.95, "bader_charges_e": {"net_on_the_adsorbate's_atoms": 0.12, "at_its_closest_bonds_before_and_after": {"adsorbate C (which had bonds to 1 Co and 1 O)": [0.97, 0.86], "surface Ir (which had 1 O among its neighbours)": [0.23, 0.07], "adsorbate Co (which had bonds to 7 C)": [0.67, 0.67], "surface Ir": [-0.06, -0.09]}}, "dipole_of_the_free_adsorbate_debye": 3.1, "work_function_clean_and_covered_eV": [5.76, 4.79], "d_band_centre_of_the_clean_site_from_the_fermi_level_eV": {"Ir": -2.51}, "other_relaxed_structures": [{"binding": "1 of its C is bonded to 1 Ir of the surface; its Co is bonded to 2 Ir of the surface; 1 of its C is bonded to 1 O of the surface. Within the slab 3 Ir–O bonds opened and 1 Ir–O bond formed.", "closest_bonds": ["adsorbate C (which had bonds to 1 Co and 1 O) to surface Ir (which had 1 O among its neighbours), 1.94 Å", "adsorbate Co (which had bonds to 7 C) to surface Ir (which had 1 O among its neighbours), 2.53 Å"], "energy_from_the_same_zero_eV": -2.39}], "structure": {"about": "In Å, from the slab's nearest atom, with z along the outward normal.", "cell_ang": [[10.844, 0.0, 0.0], [-5.422, 9.391, 0.0], [0.0, 0.0, 29.0]], "adsorbate": ["Co 0.07 1.52 2.09", "C 1.31 3.09 2.92", "C 0.10 2.89 3.64", "C 0.09 1.55 4.13", "C 1.29 0.92 3.69", "C 2.04 1.87 2.95", "H 1.63 4.01 2.46", "H -0.68 3.62 3.77", "H -0.71 1.08 4.69", "H 1.56 -0.11 3.86", "H 3.01 1.70 2.50", "C -1.80 1.77 2.01", "O -2.70 1.79 2.76", "C -0.34 -0.37 1.89", "O -0.64 -1.20 2.66"], "nearest_atoms_of_the_slab": ["Ir 0.00 0.00 0.00", "Ir -1.45 2.32 0.10", "O -1.34 4.13 1.07", "O 3.97 3.99 1.15", "Ir 1.29 2.40 -0.16", "Ir 2.61 4.80 -0.13", "Ir 4.02 2.39 -0.14", "Ir -2.81 0.05 -0.18", "Ir -1.39 -2.28 -0.21", "Ir 2.69 0.13 -0.21", "Ir 0.04 4.85 -0.14", "Ir 1.28 -2.28 -0.16", "Ir -4.15 2.43 -0.19", "O -4.15 -0.73 1.15", "Ir -2.87 4.81 -0.07", "Ir 5.33 0.10 -0.13", "O 2.63 -2.95 1.20"]}}, "as_the_other_functionals_relaxed_it": {"rev-vdW-DF2": {"lattice_longer_by_percent": 0.6, "bond_from_its_C_to_Ir_ang": 1.96}, "vdW-DF2": {"lattice_longer_by_percent": 4.0, "bond_from_its_C_to_Ir_ang": 2.0}}, "orbital_levels_from_the_vacuum_eV": {"about": "An empty level within 1.2 eV of the vacuum is left out.", "r²SCAN+rVV10": {"free_adsorbate": {"highest_filled": -5.24, "lowest_empty": -2.22}}}, "runs_below": "They are those on the slab with its adsorbate, and any that ran out of memory. The references' had like inputs, and are left out with their warnings. The first steps were stopped after six on purpose, which the DFT code can call a failure.", "run_times": ["relaxations with a learned potential, and not DFT (83 atoms): 18 s on one shared H100.", "search for poses with the learned potential PET-MAD-S 1.6.0 and D3, 2 runs (83 atoms): 1,014 to 1,534 s each on 16 vCPUs (AMD EPYC).", "r²SCAN+rVV10 first steps from several poses in the DFT code, 5 runs (83 atoms): 639 to 2,350 s each on 8 vCPUs (AMD EPYC, Intel Xeon).", "r²SCAN+rVV10 relaxation, 7 runs (83 atoms): 268 to 1,255 s each on 8 vCPUs (AMD EPYC, Intel Xeon).", "r²SCAN+rVV10 single point (83 atoms): 7,903 s on 16 vCPUs (Intel Xeon).", "r²SCAN+rVV10 single point, 2 runs (83 atoms): 477 to 596 s each on 8 vCPUs (AMD EPYC, Intel Xeon).", "rev-vdW-DF2 relaxation, 2 runs (83 atoms): 233 to 1,460 s each on 8 vCPUs (AMD EPYC, Intel Xeon).", "rev-vdW-DF2 single point, 2 runs (83 atoms): 199 to 212 s each on 8 vCPUs (Intel Xeon).", "vdW-DF2 relaxation, 2 runs (83 atoms): 864 to 1,918 s each on 8 vCPUs (AMD EPYC, Intel Xeon).", "vdW-DF2 single point, 2 runs (83 atoms): 96 to 204 s each on 16 vCPUs (AMD EPYC, Intel Xeon)."]}